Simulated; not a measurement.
{"formula": "CaMnSnO4", "space_group": "Imma", "property": "lattice thermal conductivity", "of": {"temperature_K": 600}, "method": {"name": "the phonons' Boltzmann equation with three-phonon, four-phonon and isotope scattering but none by spins, and wave-like tunnelling between branches, on forces from r²SCAN+U", "program": "The DFT code, phono3py 4.13 and FourPhonon 1.3, with our own scripts for the force constants", "known_error": "In our test of r²SCAN near 300 K on 7 crystals with such strongly damped phonons, it was typically a factor of 1.4 from the measured value, and mostly too low. None of those was a metal or a magnet, or held hydrogen."}, "notes": ["The crystal is taken as perfectly ordered, and any mixing of its elements on one kind of site, as in a solid solution, would usually lower the conductivity, and greatly if their masses differ widely.", "The conductivity is a mean over directions, for the perfect lattice as it is at 0 K, whether or not that survives to this temperature.", "The force constants were fitted to the forces in 50 randomly displaced supercells, with Born charges found by perturbation theory with PBEsol+U, on the crystal as relaxed in that, with a U of 3.9 eV on Mn.", "The forces are those of the antiferromagnetic state that was calculated, at 0 K. Heat that the spins carry is left out, and so is their scattering of phonons. That scattering would lower the lattice's part, above all where the spins are disordered. In our test at 300 K, MnF₂, MnO and MnTe, and NiO and Fe₂O₃ with a U, came out at 0.7 to 1.4 times their measured conductivities, but Cr₂O₃ at 3.4 times.", "The strongest bonds set the cubic forces' share, which says little of a loosely held atom.", "The carriers' medians are weighted by the heat that each mode carries, and that of the free path needn't be the product of the other two. These medians follow whichever modes still carry the heat, so more scattering can raise them.", "Branches are counted from the lowest at each wavevector.", "The phonons' mesh has 490 wavevectors, and a listed mode's share of the heat is that of all its equivalent wavevectors together. The modes nearest Γ also stand for the longer waves that the mesh misses, so their shares, and those of the lowest frequencies, depend on the mesh.", "Tunnelling between branches is in the conductivity, and is left out of the shares of the heat and of the medians.", "An element's sites are numbered in the order in which the structure lists them.", "The heat capacity and the diffusivity too are the vibrations' alone.", "Wavevectors q are in the reciprocal axes of the conventional cell.", "The values leave out spin–orbit coupling.", "The remaining notes are on the crystal's structure and ground state.", "In our tests on oxides of divalent Mn or Ni, the gap in r²SCAN with a U was mostly too narrow, by up to 1.8 eV.", "r²SCAN+U can choose the wrong magnetic order, or give one to a crystal that really has none."], "caution": "Some of these results are doubtful; see the notes after them.", "values": {"conductivity_W_per_m_K": 3.6, "conductivity_by_axis_W_per_m_K": {"a": 4.5, "b": 3.1, "c": 3.1}, "isotopically_pure_conductivity_W_per_m_K": 3.6, "conductivity_in_100_nm_grains_W_per_m_K": 2.9, "conductivity_by_axis_within_one_100_nm_grain_W_per_m_K": {"a": 3.6, "b": 2.5, "c": 2.5}, "frequency_below_which_heat_is_carried_in_100_nm_grains_cm-1": {"50%": 69, "90%": 263}, "percent_of_heat_by_the_lowest_three_branches_in_100_nm_grains": 72, "lattice_thermal_diffusivity_mm2_per_s": 1.2, "isochoric_heat_capacity_MJ_per_m3_K": 2.85, "heat_carriers": {"median_free_path_nm": 18, "median_speed_km_per_s": 3.2, "median_lifetime_ps": 4.7, "percent_of_heat_capacity_that_carries_half_the_heat": 0.79}, "frequency_below_which_heat_is_carried_cm-1": {"50%": 62, "90%": 219}, "percent_of_heat_by_frequency_cm-1": {"0 to 50": 34, "50 to 100": 42, "100 to 150": 8, "150 to 200": 4, "200 to 250": 3, "250 to 300": 2, "300 to 350": 1, "350 to 400": 1, "over 400": 4}, "percent_of_heat_by_branch": {"1": 22, "2": 34, "3": 23, "4": 1, "5": 2, "6": 2, "7 to 42": 16}, "modes_that_carry_the_most_heat": [{"branch": 3, "at": "q = (1/7, 0, 0)", "equivalent_wavevectors": 2, "frequency_cm-1": 51, "speed_km_per_s": 6.6, "lifetime_ps": 19, "percent_of_heat": 4.7}, {"branch": 3, "at": "q = (0, 1/7, 0)", "equivalent_wavevectors": 2, "frequency_cm-1": 44, "speed_km_per_s": 5.8, "lifetime_ps": 21, "percent_of_heat": 3.9}, {"branch": 2, "at": "q = (1/7, 1/7, 1/5)", "equivalent_wavevectors": 8, "frequency_cm-1": 46, "speed_km_per_s": 3.6, "lifetime_ps": 14, "percent_of_heat": 3.2}, {"branch": 2, "at": "q = (1/7, 1/7, 0)", "equivalent_wavevectors": 4, "frequency_cm-1": 38, "speed_km_per_s": 3.5, "lifetime_ps": 26, "percent_of_heat": 3.1}, {"branch": 3, "at": "q = (1/7, 1/7, 0)", "equivalent_wavevectors": 4, "frequency_cm-1": 59, "speed_km_per_s": 5.7, "lifetime_ps": 8.2, "percent_of_heat": 2.6}, {"branch": 3, "at": "q = (1/7, 0, 1/5)", "equivalent_wavevectors": 4, "frequency_cm-1": 67, "speed_km_per_s": 6.3, "lifetime_ps": 5.8, "percent_of_heat": 2.2}, {"branch": 2, "at": "q = (1/7, 2/7, 1/5)", "equivalent_wavevectors": 8, "frequency_cm-1": 55, "speed_km_per_s": 4.2, "lifetime_ps": 8.4, "percent_of_heat": 2.1}, {"branch": 3, "at": "q = (0, 0, 1/5)", "equivalent_wavevectors": 2, "frequency_cm-1": 42, "speed_km_per_s": 5.8, "lifetime_ps": 10, "percent_of_heat": 1.8}], "heat_capacity_weighted_anharmonic_linewidth_percent_of_frequency": 5.6, "cubic_forces_at_classical_thermal_displacements_percent_of_harmonic": 23, "four_phonon_percent_of_heat_carrying_phonons_scattering": 9, "tunnelling_percent_of_conductivity": 18}, "structure": {"cell": {"a": 6.379, "b": 6.423, "c": 9.354}, "sites": [["Ca", "4e", 0, 0.25, 0.613], ["Mn", "4a", 0, 0, 0], ["Sn", "4c", 0.25, 0.25, 0.25], ["O", "8h", 0, 0.0333, 0.2446], ["O", "8i", 0.2288, 0.25, 0.0323]], "relaxed_in": "r²SCAN+U (U = 1.7 eV on Mn)", "starting_structure": "a calculated one from the Alexandria database"}, "ground_state": {"method": "r²SCAN+U", "program": "dft", "energy_above_hull_meV_per_atom": 52, "magnetic_order": "antiferromagnetic"}, "notes_on_the_results": {"notes": ["The conductivity would be 8% higher without four-phonon scattering, and unchanged in the relaxation-time approximation.", "Our own correction for the longest sound waves, which phono3py's mesh samples poorly, gives 12% of the conductivity.", "The grains' walls are taken to scatter every phonon. The conductivity in grains includes 0.63 W/(m K) of tunnelling, which was calculated again with the walls' scattering added to the modes' widths. The values by axis within one grain include tunnelling.", "Tunnelling isn't calculated again for the mean values without four-phonon scattering and with one isotope of each element, but is held at 0.62 W/(m K).", "By the fitted force constants, the lowest optical mode at Γ is 102 cm⁻¹, with 81% of its kinetic energy on Mn and 14% on Sn; and the lowest mode of the waves that double the cell, at q = (0, 1/2, 1/2), is 55 cm⁻¹, moving the atoms mostly along a, with 54% of its kinetic energy on Sn, 23% on O (13% on O1) and 14% on Mn. A mode can be low because its atoms are heavy, so these shares needn't show which atom is held most loosely.", "At 600 K its phonons are strongly damped. Heat then also shifts their frequencies, which is left out, and can change the value by a third or more.", "A separate calculation of its harmonic spectrum, by frozen waves, found no imaginary mode at its own wavevectors."]}, "run_times": {"this_property": ["Drawing of randomly displaced supercells: 3 s on 4 vCPUs (AMD EPYC).", "r²SCAN+U single point, 54 runs (spin-polarised): from 32 s (84 atoms, 2×2×2 k-mesh) to 2.4 min (140 atoms, 12 k-points) on 16 vCPUs (AMD EPYC), summing to 53 min.", "PBEsol+U single point (28 atoms, 24 k-points, spin-polarised): 16 s on 4 vCPUs (AMD EPYC).", "PBEsol+U single point, 2 runs (28 atoms, spin-polarised): 13 s (96 k-points) and 16 s (128 k-points) on 16 vCPUs (AMD EPYC).", "PBEsol+U relaxation (28 atoms, 75 k-points, spin-polarised, 6 steps): 18 s on 16 vCPUs (AMD EPYC).", "PBEsol+U single point with band energies, 2 runs (28 atoms, 96 k-points, spin-polarised): 16 s (bands at 15 k-points) and 40 s (bands at 94 k-points) on 16 vCPUs (AMD EPYC).", "PBEsol+U DFPT permittivity and Born charges with their ground state (28 atoms, 72 k-points, further k-points of its own for the field's response, spin-polarised): 1.7 min on 16 vCPUs (AMD EPYC).", "phono3py and FourPhonon, phonon Boltzmann transport with three-phonon scattering and randomly sampled four-phonon processes, after a fit of force constants to given forces (14 atoms, 490 three-phonon q-points): 3.6 min on 16 vCPUs (AMD EPYC).", "Together these used 16 vCPU-hours."]}}